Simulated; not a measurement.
{"formula": "BaTa2O3(PO4)2", "space_group": "R-3m", "property": "Seebeck coefficient against doping and temperature", "of": {"carriers": "electrons"}, "method": {"name": "Boltzmann equation at a constant relaxation time, on r²SCAN's bands with spin–orbit coupling", "program": "The DFT code and BoltzTraP2 26.3.1", "known_error": "In our only tests with gaps over 1 eV in r²SCAN, on three oxides and TiCoSb, whose gaps reach 2.2 eV, it fell short of all 14 measured coefficients, typically by a third. Our checks add no k-points between the lines that a note describes, so a value can occasionally be off by several times what they show, above all where many bands cross near an edge, as in a supercell."}, "notes": ["Each mass is that of one parabolic band with as many electrons and the same conductivity or Seebeck coefficient.", "While one sign of carrier conducts, the coefficient depends on how the relaxation time changes with energy, and not on its length. The second set of values has scattering in proportion to the density of states, which in doped crystals missed measurements by more, nearly always falling short, and sometimes had the wrong sign.", "Doping only moves the Fermi level in the static crystal's bands, which is crude at 10²¹ per cm³. Phonon drag and polarons are left out, and whether the crystal can be so doped or so heated isn't calculated.", "The remaining notes are on the crystal's structure and ground state.", "In a wide-gap oxide of Ti, V, Nb, Ta, Mo or W, the gap in r²SCAN is typically 0 to 15% below the measured edge of absorption, by our tests."], "caution": "Some of these results are doubtful; see the notes after them.", "structure": {"cell": {"a": 5.29, "c": 29.153}, "sites": [["Ba", "3a", 0, 0, 0], ["Ta", "6c", 0, 0, 0.1292], ["P", "6c", 0, 0, 0.3997], ["O", "6c", 0, 0, 0.3481], ["O", "9d", 0.5, 0, 0.5], ["O", "18h", 0.1588, 0.8412, 0.5819]], "relaxed_in": "r²SCAN", "starting_structure": "a calculated one, made by putting other elements into a structure from the Materials Project or the Crystallography Open Database and relaxing it with the learned potential PET-OMat"}, "values": {"net_doping_per_cm3": [1e+18, 1e+19, 1e+20, 1e+21], "seebeck_coefficient_microvolt_per_K": {"300 K": [-517, -320, -134, -83], "600 K": [-624, -427, -241, -142], "900 K": [-717, -519, -328, -178]}, "seebeck_coefficient_with_scattering_by_density_of_states_microvolt_per_K": {"300 K": [-472, -277, -101, 3], "600 K": [-554, -356, -164, -45], "900 K": [-620, -422, -230, -100]}, "seebeck_coefficient_by_axis_microvolt_per_K": {"a": {"300 K": [-518, -322, -135, -83], "600 K": [-625, -428, -242, -143], "900 K": [-718, -520, -329, -178]}, "c": {"300 K": [-451, -253, -67, -27], "600 K": [-534, -336, -146, -38], "900 K": [-598, -400, -208, -58]}}, "conductivity_over_relaxation_time_1e18_per_ohm_m_s": {"300 K": [0.029, 0.28, 2.6, 15], "600 K": [0.022, 0.22, 2.1, 16], "900 K": [0.019, 0.19, 1.9, 17]}, "conductivity_over_relaxation_time_by_axis_1e18_per_ohm_m_s": {"a": {"300 K": [0.042, 0.41, 3.8, 23], "600 K": [0.033, 0.33, 3.1, 25], "900 K": [0.029, 0.29, 2.8, 25]}, "c": {"300 K": [0.0019, 0.018, 0.11, 0.2], "600 K": [0.00084, 0.0081, 0.062, 0.18], "900 K": [0.00044, 0.0043, 0.037, 0.15]}}, "fermi_level_above_the_conduction_band_bottom_eV": {"300 K": [-0.09, -0.03, 0.05, 0.22], "600 K": [-0.25, -0.13, 0.0, 0.19], "900 K": [-0.43, -0.25, -0.07, 0.16]}, "conductivity_mass_in_electron_masses": {"300 K": [0.99, 1.0, 1.1, 1.8], "600 K": [1.3, 1.3, 1.3, 1.7], "900 K": [1.5, 1.5, 1.5, 1.7]}, "seebeck_mass_in_electron_masses": {"300 K": [1.2, 1.2, 1.1, 2.9], "600 K": [1.4, 1.4, 1.5, 2.8], "900 K": [1.9, 1.9, 2.0, 2.6]}, "highest_power_factor_over_relaxation_time_1e10_W_per_m_K2_s": {"300 K": 11, "600 K": 33, "900 K": 53}, "doping_at_that_power_factor_per_cm3": {"300 K": 1e+21, "600 K": 1e+21, "900 K": 1e+21}, "seebeck_coefficient_at_that_power_factor_microvolt_per_K": {"300 K": -83, "600 K": -142, "900 K": -178}, "with_a_coefficient_of_at_least_100_microvolt_per_K": {"highest_power_factor_over_relaxation_time_1e10_W_per_m_K2_s": {"300 K": 4.8}, "doping_at_that_power_factor_per_cm3": {"300 K": 7e+19}, "seebeck_coefficient_at_that_power_factor_microvolt_per_K": {"300 K": -166}}, "gap_of_these_bands_eV": 3.2}, "ground_state": {"method": "r²SCAN", "program": "dft", "energy_above_hull_meV_per_atom": 0, "magnetic_order": "none"}, "notes_on_the_results": {"notes": ["The bands have a gap of 3.20 eV, against a gap of 3.29 eV without spin–orbit coupling.", "Within 0.3 eV of their bottom, the conduction bands have minima at Γ (one valley) and at Γ (one valley, 0.18 eV higher).", "The sums count the calculated bands' states within 1.2 eV of the band edges, with BoltzTraP2's limit on the Fermi function's argument (fd._FD_XMAX) set to 60. For the second set, our script finds the mean squared velocity at each energy in bins of 0.005 meV, on up to eight randomly shifted k-meshes.", "BoltzTraP2 interpolated the bands from 262 k-points that symmetry leaves distinct, and misses further points near the edges by about 1 meV. The crystal's lattice planes lie up to 9.7 Å apart, so each k-point near a band edge was put on a line of 16 across the zone, at right angles to those planes. As a check, the sums were repeated with lines of half as many, and with a Fourier series that is smoother from one line to the next, each time with other random shifts. That changes the given tables of Seebeck coefficients and conductivities by 1% or less, with a coefficient's size taken as at least 86 μV/K and at most 500.", "The values without an axis are for grains of all orientations side by side. It can conduct under 5% as well along c as it does at best, so the coefficient there is of little use.", "The highest power factor is sought among the dopings of 10¹⁷ to 10²¹ per cm³ that give the coefficient the carriers' own sign, and leave the Fermi level within 0.5 eV of the gap. At 300, 600 and 900 K it is still rising at one of those limits. At 300 K its coefficient is under 100 μV/K in size, so the carriers' own conduction of heat would leave a poor thermoelectric."]}, "run_times": {"this_property": ["r²SCAN+SOC single point with band energies, 2 runs (16 atoms, 49 k-points): 15 s (bands at 28 k-points) and 46 s (bands at 109 k-points) on 16 vCPUs (Intel Xeon).", "r²SCAN+SOC single point with band energies (16 atoms, 49 k-points, bands at 163 k-points): 56 s on 16 vCPUs (Intel Xeon).", "BoltzTraP2, band interpolation and Boltzmann transport, 3 runs (16 atoms, 12 bands): from 30 s to 31 s (both of those: 262 irreducible k-points) on 4 vCPUs (AMD EPYC), summing to 91 s.", "BoltzTraP2, band interpolation and search for valleys (16 atoms, 12 bands, 105 irreducible k-points): 2 s on 4 vCPUs (Intel Xeon).", "Together these used 37 vCPU-minutes."]}}